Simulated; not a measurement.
{"step": "Si3H8* → SiH3SiH2SiH2* + H*", "face": "MnP-type RhSi(011)", "about": "Part of a network of reactions for the thermal atomic layer deposition of RhSi on itself. The slab was cut from the crystal at rev-vdW-DF2's lattice (a = 5.570, b = 3.107, c = 6.393 Å), and is 7.0 Å thick, with its lowest 50% of atoms held and Si outermost. In rev-vdW-DF2 it had the lowest surface energy of 38 endings of 9 low-index faces that aren't polar, each in its smallest cell, at chemical potentials midway between those of the film's equilibria with its two neighbouring solids. In rev-vdW-DF2's tests of this slab with Cl, CO and an adatom, a finer k-mesh than the energies' moved an energy of adsorption by up to 0.02 eV (1.2%), and more held layers by 0.05 eV (3.8%), where the percentages are of those energies' mean size. The film is taken to be this form of the crystal, though it may grow in another, or be amorphous.", "method": "Plane-wave PAW DFT in our DFT code. rev-vdW-DF2 made the structures and vibrations, from starts that learned potentials proposed, and r²SCAN+rVV10, optB88-vdW and RPBE are single points on those structures. optB88-vdW is close kin to rev-vdW-DF2, so their agreement shows little, and RPBE has no dispersion, so it binds large fragments too weakly. A star marks what is adsorbed. Each fragment is alone in its cell on a clean face, where a film that grows is crowded and rough. Energies are electronic, with no zero-point energy unless they say so. The slab is Rh48Si48, with its lowest 48 atoms held, in a cell of 1.58 nm² by 25 Å, with a dipole correction. Its k-mesh is 2×2 shifted for structures and 2×2 shifted for energies, which are extrapolated from a Gaussian smearing of 0.2 eV. Each energy had a search for lower electronic states. rev-vdW-DF2's also tested for a magnet, and the other methods have spin only where it found one. Wavenumbers are with the slab held still, so by the reduced mass the stretch of a bond to one of its atoms is too low, by up to about half where that atom is much the lighter. Reactants and products are each at their lowest found, and apart, from runs that aren't among those timed here. For a metal complex that any cycle doses, a whole silane, H2, O2, O3 and N2O, that is only among the forms in which it lands from the gas. Free molecules and solids were relaxed in rev-vdW-DF2 too, in cells and meshes of their own, and each method has one cutoff for them and the slab. Atoms count as bonded within 1.22 times the sum of their covalent radii plus 0.1 Å, and hollows of different stacking aren't told apart.", "search": "The learned potential PET-MAD began 18 scans and 40 guesses with the bonds half made, and refined the lowest, which it also tried at 24 other places. Another learned potential climbed from 32 copies of the lowest tops. A second search began from a low pose of Si3H8* that DFT had relaxed. DFT tried 5 of the lowest paths, and a lower one may exist. Moves between sites and conformers are taken to be faster than the step. One calculator jumped between all these structures, which is the likely cause of any warning on its trajectory's energy.", "known_errors": ["Against 15 barriers of small molecules on Ru, Rh, Ir and NiAl, derived from measurements (three are those of functionals that match molecular beams, one of them RPBE), the mean absolute error was 0.41 eV (46% of the mean size) in rev-vdW-DF2, 0.50 (55%) in r²SCAN+rVV10, 0.35 (39%) in optB88-vdW and 0.16 (18%) in RPBE. On average rev-vdW-DF2 put the 7 from the gas 0.56 eV (77%) too low, the 5 splittings on the surface 0.29 eV (31%) too low and the 3 recombinations 0.28 eV (22%) too high. In rev-vdW-DF2, 29 differences between them of over 0.2 eV (0.87 on average) were 58% off, and 86% had the right sign. So rev-vdW-DF2 missed our pass mark (0.2 eV and 25%, with differences under 50% off and 85% right in sign). RPBE met it. Trends between faces are barely tested. No measured case had a halogen, a precursor or a large ligand, or was on Mo or a silicide.", "A random 162 steps were searched again on PET-MAD alone, about three times as hard and from another seed. In rev-vdW-DF2 its top was over 0.1 eV lower (about 14% of a typical barrier) in 24, and that much higher in 11. Only 10 of the lower ones were converged saddles that lead to the products, and those were at most 0.5 eV lower.", "As a test of the program alone, VASP made r²SCAN+rVV10 single points on the same structures for 1099 steps of smaller fragments without spin. Its barriers differed from our DFT code's by a mean 0.004 eV (0.6% of their mean size), and by at most 0.03."], "outcome": "The top is a saddle that was converged on DFT's forces, with a negative curvature along its mode. DFT relaxations from its two sides gave the structures before and after it. Those could stop at 0.05 eV/Å, so either may be a shelf and no true minimum.", "top_above_the_reactants_eV": {"rev-vdW-DF2": 0.0, "r²SCAN+rVV10": 0.01, "optB88-vdW": 0.01, "RPBE": 0.01, "range": "0.01 eV, of values near zero (0.01 eV without RPBE)"}, "top_above_the_free_molecule_eV": {"rev-vdW-DF2": -1.11, "r²SCAN+rVV10": -1.34, "optB88-vdW": -0.87, "RPBE": 0.18, "range": "1.52 eV, 174% of their mean size (0.47 eV without RPBE)", "signs": "differ, but only by RPBE's"}, "reaction_energy_eV": {"rev-vdW-DF2": -1.18, "r²SCAN+rVV10": -1.24, "optB88-vdW": -1.17, "RPBE": -1.07, "range": "0.17 eV, 15% of their mean size (0.07 eV without RPBE)", "signs": "agree"}, "rates": {"about": "By transition-state theory, at kT/h over the highest in free energy of the top and the two sides, with no tunnelling, diffusion or count of equivalent paths. Where two fragments meet, a constant is per site, and is to be multiplied by both coverages. The adsorbate's atoms vibrate harmonically on a rigid slab, with imaginary modes and those under 50 cm⁻¹ raised to that, which understates the entropy of what is loosely bound.", "°C": [200, 300, 400], "forward": {"rev-vdW-DF2_zero_point_change_to_the_top_eV": -0.02, "rev-vdW-DF2_prefactor_over_the_top_at_300_°C_per_s": "6.1e+12", "log10_rate_constant_per_s": {"rev-vdW-DF2": [12.9, 12.9, 12.9], "r²SCAN+rVV10": [12.9, 12.9, 12.9], "optB88-vdW": [12.8, 12.8, 12.8], "RPBE": [12.8, 12.8, 12.9], "range": [0.1, 0.1, 0.1], "range_without_RPBE": [0.1, 0.1, 0.1]}}, "backward": {"rev-vdW-DF2_zero_point_change_to_the_top_eV": -0.06, "rev-vdW-DF2_prefactor_over_the_top_at_300_°C_per_s": "9.9e+12", "log10_rate_constant_per_s": {"rev-vdW-DF2": [1.0, 3.1, 4.6], "r²SCAN+rVV10": [0.2, 2.5, 4.1], "optB88-vdW": [1.0, 3.1, 4.6], "RPBE": [2.1, 4.0, 5.4], "range": [1.9, 1.5, 1.3], "range_without_RPBE": [0.8, 0.6, 0.5]}}, "from_the_gas": {"about": "Of an ideal gas that is trapped at every collision, and then either leaves or takes this step, on 15 sites a nm².", "collisions_per_site_and_s_at_10_Pa": [8400.0, 7600.0, 7000.0], "log10_chance_per_collision": {"rev-vdW-DF2": [0.0, 0.0, 0.0], "r²SCAN+rVV10": [0.0, 0.0, 0.0], "optB88-vdW": [0.0, 0.0, -0.1], "RPBE": [-8.0, -7.7, -7.5], "range": [8.0, 7.7, 7.5], "range_without_RPBE": [0.0, 0.0, 0.1]}}}, "in_rev-vdW-DF2": {"apart": {"Si3H8*": "Si to 1 Rh and 1 Si; H to 1 Rh (×2); H to 1 Si (×2); Si to 1 Rh", "H*": "H to 1 Si", "SiH3SiH2SiH2*": "Si to 2 Rh (×2); Si to 1 Rh and 1 Si; H to 1 Si; H to 1 Rh"}, "along_the_path": {"before": {"eV_against_the_top_on_the_structures_mesh": 0.0, "parting_Si1–H2_Å": 1.86, "bonded": "Si to 1 Rh and 1 Si; H to 1 Rh (×2); H to 1 Si (×2); Si to 1 Rh"}, "top": {"eV_against_the_top_on_the_structures_mesh": 0.0, "parting_Si1–H2_Å": 2.02, "bonded": "Si to 1 Rh and 1 Si; H to 1 Rh (×2); H to 1 Si (×2); Si to 1 Rh"}, "after": {"eV_against_the_top_on_the_structures_mesh": -0.18, "parting_Si1–H2_Å": 2.49, "bonded": "Si to 1 Rh and 1 Si; H to 2 Rh; H to 1 Si (×2); Si to 1 Si; Si to 1 Rh; H to 1 Rh"}}, "at_the_top": {"bonds_to_the_slab_Å": {"Si1–Rh(s)": [2.35], "Si1–Si(s)": [2.56], "H2–Rh(s)": [1.64], "H3–Si(s)": [1.75], "H7–Si(s)": [1.85], "Si8–Rh(s)": [2.44], "H10–Rh(s)": [1.66]}, "own_bonds_Å": {"Si1–H3": 1.64, "Si1–H4": 1.5, "Si1–Si5": 2.35, "Si5–H6": 1.51, "Si5–H7": 1.58, "Si5–Si8": 2.37, "Si8–H9": 1.51, "Si8–H10": 1.86, "Si8–H11": 1.51}, "bader_charge_e": -0.04, "bader_charges_e": {"Si1": 1.42, "Si5": 1.01, "Si8": 1.78}, "work_function_eV": {"clean": 4.84, "with_it": 4.58}, "d_band_centre_of_the_bonded_atoms_when_clean_eV": -2.08, "largest_move_of_a_slab_atom_Å": 0.34, "wavenumbers_cm-1": "173i 93 107 130 170 202 238 288 359 393 404 434 440 456 499 555 599 633 695 701 724 758 915 1000 1172 1455 1635 1675 1797 2039 2058 2074 2114", "structure_Å": "Si1 0.00 0.00 1.97; H2 0.57 -1.66 0.98; H3 0.40 1.58 1.81; H4 1.03 -0.29 3.02; Si5 -2.23 0.33 2.65; H6 -2.51 -0.14 4.05; H7 -2.88 -0.84 1.80; Si8 -3.37 2.27 1.89; H9 -2.31 3.35 1.85; H10 -4.73 1.27 1.13; H11 -4.22 2.63 3.08; Rh(s) 0.04 -0.72 -0.26; Si(s) 0.27 1.69 0.07; Si(s) -2.31 -1.01 0.04; Rh(s) -4.59 2.24 -0.21"}}, "notes": ["In RPBE the reactant lies above the free molecule at this structure, so that method's rates here mean little."], "doubts": ["Some of these results are doubtful; see the notes after them."], "notes_on_the_results": {"doubts": ["On PET-MAD the molecule broke as it landed in 14 of 48 tries, so it probably also has a faster way to split than this one."]}, "run_times": ["a search for a fragment's poses with the learned potential PET-MAD (107 atoms): 366 s on 16 vCPUs (AMD EPYC).", "a search for a step's saddles with the learned potential PET-MAD, 2 runs (107 atoms): 963 to 1,011 s each on 16 vCPUs (AMD EPYC, Intel Xeon).", "rev-vdW-DF2 search for a saddle and its ends in our DFT code, with the learned potential PET-MAD choosing the steps, 5 runs (107 atoms): 428 to 2,522 s each on 16 vCPUs (AMD EPYC, Intel Xeon).", "rev-vdW-DF2 relaxation of a slab in our DFT code (96 atoms): 34 s on 16 vCPUs (AMD EPYC).", "rev-vdW-DF2 single point on a slab in our DFT code, with a search for lower electronic states, 3 runs (96 to 107 atoms): 30 to 505 s each on 16 vCPUs (AMD EPYC, Intel Xeon).", "r²SCAN+rVV10 single point on a slab in our DFT code, with a search for lower electronic states, 2 runs (96 to 107 atoms): 138 to 323 s each on 16 vCPUs (AMD EPYC, Intel Xeon).", "optB88-vdW single point on a slab in our DFT code, with a search for lower electronic states, 2 runs (96 to 107 atoms): 26 to 99 s each on 16 vCPUs (AMD EPYC, Intel Xeon).", "RPBE single point on a slab in our DFT code, with a search for lower electronic states, 2 runs (96 to 107 atoms): 19 to 42 s each on 16 vCPUs (AMD EPYC, Intel Xeon).", "searches for saddles and their ends with a learned potential, and not DFT (107 atoms): 22 s on one shared H100.", "rev-vdW-DF2 relaxation of a held top in our DFT code, with the learned potential PET-MAD choosing the steps (107 atoms): 99 s on 16 vCPUs (AMD EPYC).", "rev-vdW-DF2 force constants of an adsorbate by finite differences in our DFT code, 2 runs (107 atoms): 1,126 to 1,183 s each on 16 vCPUs (Intel Xeon)."]}